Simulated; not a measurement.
{"step": "Ir(Cp)* + O* → Ir(cyclo[CCHCHCHCH])* + OH*", "abbreviations": {"Cp": "cyclopentadienyl, C5H5"}, "face": "Ir(211)", "about": "Part of a network of reactions for the thermal atomic layer deposition of Ir on itself. The slab was cut from the crystal at rev-vdW-DF2's lattice (a = 3.859 Å), and is 8.5 Å thick, with its lowest 50% of atoms held. It has (111) terraces three atoms wide, between (100) steps. In rev-vdW-DF2's tests of this slab with Cl, CO and an adatom, a finer k-mesh than the energies' moved an energy of adsorption by up to 0.008 eV (0.4%), a wider cell (where the site was the same) by 0.009 eV (0.5%), and more held layers by 0.02 eV (1.2%), where the percentages are of those energies' mean size.", "method": "Plane-wave PAW DFT in our DFT code. rev-vdW-DF2 made the structures and vibrations, from starts that learned potentials proposed, and r²SCAN+rVV10, optB88-vdW and RPBE are single points on those structures. optB88-vdW is close kin to rev-vdW-DF2, so their agreement shows little, and RPBE has no dispersion, so it binds large fragments too weakly. A star marks what is adsorbed. Each fragment is alone in its cell on a clean face, where a film that grows is crowded and rough. Energies are electronic, with no zero-point energy unless they say so. The slab is Ir72, with its lowest 36 atoms held, in a cell of 1.09 nm² by 25 Å, with a dipole correction. Its k-mesh is 2×2 shifted for structures and 3×3 shifted for energies, which are extrapolated from a Gaussian smearing of 0.2 eV. Each energy had a search for lower electronic states. rev-vdW-DF2's also tested for a magnet, and the other methods have spin only where it found one. Wavenumbers are with the slab held still, so by the reduced mass the stretch of a bond to one of its atoms is too low, by up to about half where that atom is much the lighter. Reactants and products are each at their lowest found, and apart, from runs that aren't among those timed here. Atoms count as bonded within 1.22 times the sum of their covalent radii plus 0.1 Å, and hollows of different stacking aren't told apart.", "search": "The learned potential PET-MAD began 18 scans and 40 guesses with the bonds half made, and refined the lowest, which it also tried at 24 other places. Another learned potential climbed from 32 copies of the lowest tops. DFT tried 1 of the lowest paths, and a lower one may exist. Moves between sites and conformers are taken to be faster than the step. One calculator jumped between all these structures, which is the likely cause of any warning on its trajectory's energy.", "known_errors": ["Against 15 barriers of small molecules on Ru, Rh, Ir and NiAl, derived from measurements (three are those of functionals that match molecular beams, one of them RPBE), the mean absolute error was 0.41 eV (46% of the mean size) in rev-vdW-DF2, 0.50 (55%) in r²SCAN+rVV10, 0.35 (39%) in optB88-vdW and 0.16 (18%) in RPBE. On average rev-vdW-DF2 put the 7 from the gas 0.56 eV (77%) too low, the 5 splittings on the surface 0.29 eV (31%) too low and the 3 recombinations 0.28 eV (22%) too high. In rev-vdW-DF2, 29 differences between them of over 0.2 eV (0.87 on average) were 58% off, and 86% had the right sign. So rev-vdW-DF2 missed our pass mark (0.2 eV and 25%, with differences under 50% off and 85% right in sign). RPBE met it. Trends between faces are barely tested. No measured case had a halogen, a precursor or a large ligand, or was on Mo or a silicide.", "In all 26 whole reactions that were checked against tabulated enthalpies (of metal halides, carbonyls and RuO₄), all four methods put the way from the gaseous precursor to the film too far uphill, by a mean 1.6 to 1.9 eV a molecule (47% to 57% of the mean size). Their spread doesn't show this error, and how it's shared among the steps is unknown.", "A random 162 steps were searched again on PET-MAD alone, about three times as hard and from another seed. In rev-vdW-DF2 its top was over 0.1 eV lower (about 14% of a typical barrier) in 24, and that much higher in 11. Only 10 of the lower ones were converged saddles that lead to the products, and those were at most 0.5 eV lower.", "As a test of the program alone, VASP made r²SCAN+rVV10 single points on the same structures for 1099 steps of smaller fragments without spin. Its barriers differed from our DFT code's by a mean 0.004 eV (0.6% of their mean size), and by at most 0.03."], "outcome": "The top is a saddle that was converged on DFT's forces, with a negative curvature along its mode. DFT relaxations from its two sides gave the structures before and after it. Those could stop at 0.05 eV/Å, so either may be a shelf and no true minimum.", "top_above_the_reactants_eV": {"rev-vdW-DF2": 1.16, "r²SCAN+rVV10": 1.12, "optB88-vdW": 1.22, "RPBE": 1.24, "range": "0.12 eV, 10% of their mean size (0.10 eV without RPBE)"}, "reaction_energy_eV": {"rev-vdW-DF2": 0.1, "r²SCAN+rVV10": 0.0, "optB88-vdW": 0.19, "RPBE": 0.31, "range": "0.31 eV, 207% of their mean size (0.19 eV without RPBE)", "signs": "too near zero to tell"}, "rates": {"about": "By transition-state theory, at kT/h over the highest in free energy of the top and the two sides, with no tunnelling, diffusion or count of equivalent paths. Where two fragments meet, a constant is per site, and is to be multiplied by both coverages. The adsorbate's atoms vibrate harmonically on a rigid slab, with imaginary modes and those under 50 cm⁻¹ raised to that, which understates the entropy of what is loosely bound.", "°C": [200, 300, 400], "forward": {"rev-vdW-DF2_zero_point_change_to_the_top_eV": -0.11, "rev-vdW-DF2_prefactor_over_the_top_at_300_°C_per_s": "6.3e+12", "log10_rate_constant_per_s": {"rev-vdW-DF2": [1.6, 3.6, 5.0], "r²SCAN+rVV10": [2.0, 3.9, 5.3], "optB88-vdW": [1.0, 3.1, 4.6], "RPBE": [0.7, 2.9, 4.4], "range": [1.3, 1.0, 0.9], "range_without_RPBE": [1.0, 0.8, 0.7]}}, "backward": {"rev-vdW-DF2_zero_point_change_to_the_top_eV": -0.1, "rev-vdW-DF2_prefactor_over_the_top_at_300_°C_per_s": "7.4e+12", "log10_rate_constant_per_s": {"rev-vdW-DF2": [2.6, 4.4, 5.7], "r²SCAN+rVV10": [1.9, 3.8, 5.2], "optB88-vdW": [2.9, 4.7, 5.9], "RPBE": [3.9, 5.5, 6.6], "range": [2.0, 1.7, 1.4], "range_without_RPBE": [1.0, 0.9, 0.7]}}}, "in_rev-vdW-DF2": {"apart": {"Ir(Cp)*": "Ir to 5 Ir; C to 1 Ir (×3)", "O*": "O to 2 Ir", "Ir(cyclo[CCHCHCHCH])*": "Ir to 5 Ir; C to 1 Ir (×5)", "OH*": "O to 2 Ir"}, "along_the_path": {"before": {"eV_against_the_top_on_the_structures_mesh": -1.15, "parting_C6–H7_Å": 1.09, "forming_H7–O12_Å": 2.26, "bonded": "Ir to 5 Ir; O to 2 Ir"}, "top": {"eV_against_the_top_on_the_structures_mesh": 0.0, "parting_C6–H7_Å": 1.42, "forming_H7–O12_Å": 1.18, "bonded": "Ir to 5 Ir; C to 1 Ir; O to 2 Ir"}, "after": {"eV_against_the_top_on_the_structures_mesh": -0.47, "parting_C6–H7_Å": 2.42, "forming_H7–O12_Å": 0.98, "bonded": "Ir to 5 Ir; C to 1 Ir; O to 2 Ir"}}, "at_the_top": {"bonds_to_the_slab_Å": {"Ir1–Ir(s)": [2.62, 2.62, 2.63, 2.63, 2.85], "C6–Ir(s)": [2.39], "O12–Ir(s)": [2.04, 2.04]}, "own_bonds_Å": {"Ir1–C2": 2.25, "Ir1–C4": 2.21, "C2–C4": 1.43, "Ir1–C6": 2.23, "C4–C6": 1.47, "Ir1–C8": 2.21, "C6–C8": 1.47, "Ir1–C10": 2.25, "C2–C10": 1.43, "C8–C10": 1.43, "H7–O12": 1.18}, "bader_charge_e": -0.47, "bader_charges_e": {"Ir1": 0.25, "C2": -0.08, "C4": -0.09, "C6": -0.29, "C8": -0.09, "C10": -0.08, "O12": -0.89}, "work_function_eV": {"clean": 5.53, "with_it": 4.71}, "d_band_centre_of_the_bonded_atoms_when_clean_eV": -2.05, "largest_move_of_a_slab_atom_Å": 0.12, "wavenumbers_cm-1": "1220i 80 109 111 128 149 166 303 312 320 343 449 519 552 637 799 800 818 837 877 895 973 1008 1038 1077 1105 1197 1237 1253 1320 1367 1375 3105 3106 3140 3152", "structure_Å": "Ir1 0.00 0.00 0.85; C2 -0.46 0.57 2.98; H3 -1.43 0.40 3.45; C4 -0.09 1.72 2.23; H5 -0.73 2.58 2.03; C6 1.29 1.58 1.75; H7 2.18 2.67 1.76; C8 1.70 0.26 2.23; H9 2.68 -0.20 2.03; C10 0.65 -0.34 2.98; H11 0.67 -1.32 3.45; O12 2.92 3.57 1.54; Ir(s) -0.93 1.06 -1.35; Ir(s) 1.23 -0.70 -1.35; Ir(s) 1.55 1.89 -0.60; Ir(s) -0.25 -2.48 0.02; Ir(s) -2.38 -0.74 0.02; Ir(s) 1.86 4.50 0.07; Ir(s) 4.04 2.72 0.07"}}, "doubts": ["Some of these results are doubtful; see the notes after them."], "notes_on_the_results": {"doubts": ["Ir(cyclo[CCHCHCHCH])* has a ring that lies on the slab, and holds its Ir by only one carbon, so it's well on the way to splitting."]}, "run_times": ["a search for a fragment's poses with the learned potential PET-MAD (83 atoms): 585 s on 16 vCPUs (AMD EPYC).", "a search for a step's saddles with the learned potential PET-MAD (84 atoms): 939 s on 16 vCPUs (AMD EPYC).", "rev-vdW-DF2 search for a saddle and its ends in our DFT code, with the learned potential PET-MAD choosing the steps (84 atoms): 2,722 s on 16 vCPUs (Intel Xeon).", "rev-vdW-DF2 relaxation of a slab in our DFT code (72 atoms): 37 s on 16 vCPUs (AMD EPYC).", "rev-vdW-DF2 single point on a slab in our DFT code, with a search for lower electronic states, 3 runs (72 to 84 atoms): 23 to 574 s each on 16 vCPUs (AMD EPYC, Intel Xeon).", "r²SCAN+rVV10 single point on a slab in our DFT code, with a search for lower electronic states, 2 runs (72 to 84 atoms): 120 to 445 s each on 16 vCPUs (AMD EPYC, Intel Xeon).", "optB88-vdW single point on a slab in our DFT code, with a search for lower electronic states, 2 runs (72 to 84 atoms): 48 to 61 s each on 16 vCPUs (AMD EPYC).", "RPBE single point on a slab in our DFT code, with a search for lower electronic states, 2 runs (72 to 84 atoms): 37 to 46 s each on 16 vCPUs (AMD EPYC).", "searches for saddles and their ends with a learned potential, and not DFT (84 atoms): 23 s on one shared H100.", "rev-vdW-DF2 force constants of an adsorbate by finite differences in our DFT code, 2 runs (84 atoms): 706 to 826 s each on 16 vCPUs (AMD EPYC)."]}